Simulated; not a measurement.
{"subject": "A step of wet etching: the In–O bond of In(OH)₂(H₂O)–OSi(OH)₃, attacked in water by HF, with 3 further water molecules", "context": "The cluster is a free molecule that stands for one site of a silicate of In, with no lattice to hold it. A metal starts with at most four neighbours here, fewer than it has in many solids, and so may react far more easily than its film. Its levels include its uptake of water, which is taken to be fast, so they aren't like for like with a nonmetal's. It can take up only the case's own few waters, which it shares with any second metal, so it may still have too few. The etchant is met in dilute HF. Clusters and etchants are crossed systematically, so this needn't be a workable etch, and one step's rate isn't a film's etch rate.", "cluster_smiles": "O[Si](O)(O)[O:2][In:1]([OH])([OH])<-[OH2]", "etchant_smiles": "[FH:3]", "numbered_atoms": "1 is the centre, 2 leaves it, and 3 or an atom like it attacks. Protons on N, O, S and halogens are free to move, so the names are of the starting forms.", "total_charge": 0, "method": {"search": "A learned potential (OrbMol-v2), with a correction for the solvent that we fitted to DFT, searched at random for the complexes, intermediates and saddles, with protons passing directly or by way of the other molecules. It kept only paths on which the named etchant breaks the named bond, though a water may bind the centre too, and which leave the cluster's other bonds whole. So an attack by another of the molecules, on another bond or on a capping group may be faster. It also left out structures with a further bridge to a metal, which can be much lower. Most of that search ran on a quicker network that we taught to copy the potential, which then refined the lowest. A second search tried more of the waters on each metal, and other ways of sharing them and their protons, at the minima and saddles of the likelier paths, and a third did so again at those that then seemed to decide the barrier. DFT converged those that seemed clearly lower, and ωB97M-V chose among them. B3LYP-D4 binds each of a metal's ligands about 10 kJ/mol more weakly than ωB97M-V. That, and its liking for H₃O⁺, were then allowed for in choosing those forms, the paths and the side wells. All structures are closed shells, so no path by way of radicals, or of the solid's own electrons and holes, was searched.", "structures_and_vibrations": "B3LYP-D4 in PySCF, in a C-PCM continuum of water with SMD's radii (but at least 2 Å for metals), then converged the lowest candidates, followed each saddle downhill to both its ends by relaxations in short steps, and gave the vibrations, by differences of its forces. Its basis is def2-SVP on H to F, and def2-TZVP on heavier atoms without the main groups' f functions, with diffuse functions on N, chalcogens and halogens. Every structure, vibration and energy here is from DFT or beyond. ", "energies": "Final energies are single points by PySCF, in the def2-TZVPD basis with density fitting, in SMD's continuum of water at 25 °C, with SMD18's radii for Br and I and at least 2 Å for each metal. Elements past Kr have def2's scalar-relativistic core potentials, and there is no other relativity, no spin–orbit coupling and no counterpoise correction. The second continuum is C-PCM, with 1.2 times the van der Waals radii (1.32 Å for H, and at least 2.4 Å for metals) and no surface tensions. The values in a vacuum are on the same structures. There most ions with two or more negative charges don't bind their last electrons, which only the basis holds in. CCSD(T) is a composite estimate of its basis limit in a vacuum, with ωB97M-V's solvation energy added: Hartree–Fock in quadruple zeta, MP2's correlation extrapolated from triple and quadruple zeta (both by PySCF), and Psi4's DLPNO-CCSD(T) less its local MP2 in triple zeta, with its normal cut-offs, but for a tight one on pairs and looser ones on triples. The bases are jun-cc-pV(n+d)Z for H, B to F and Al to Cl, cc-pwCVnZ for the d block, and aug-cc-pwCVnZ less its highest diffuse shell for the heavier p block, with core potentials from Cu on. The d block's outer cores and the heavier p block's d shells are correlated, and other cores are frozen. On 14 small reactions of ours, the local approximation was 0.014 eV (0.6% of their mean size) from canonical CCSD(T) on average, and at most 0.04 eV (3%), and bound every complex a little too weakly.", "charges_and_bond_orders": "Charges, Wiberg's bond orders (both in intrinsic atomic orbitals) and frontier levels are ωB97M-V's in SMD. Atoms are numbered by their lines in that point's own structure, and angles are in degrees.", "free_energies": "A free energy adds to each method's energy the zero-point and thermal terms of a rigid rotor and harmonic oscillator, with Grimme's free-rotor entropy for soft modes, at 1 mol/L. Each state is the lowest arrangement that was found for it, with no symmetry number or entropy of conformers, so values are for one bond. Changes of conformer and of hydrogen bonds, the moves of protons away from an intermediate's centre or within the reactants' and products' complexes, and a metal's uptake of water are all taken to be fast.", "barriers_and_rates": "The barrier is the largest rise in free energy along the path, from the separate reactants, their complex, or any intermediate that is reached before that rise's top. B3LYP-D4, with estimated thermal terms, judges which minima off the path are so reached. But where such a minimum seemed deep enough to raise the barrier, and its way in lay within about 30 kJ/mol of that top, ωB97M-V at 25 °C settles it for all methods. Every method's barrier is along the path that is lowest by ωB97M-V, which needn't be its own lowest. Rates are Eyring's, with no tunnelling or recrossing. The continuum is that of pure water at 25 °C at every temperature, which is a rough stand-in for a hot or concentrated bath, and its own entropy is counted in the energy. Bringing molecules together costs a gas's entropy here, so a barrier from the separate reactants probably grows too fast with temperature, by roughly 15 kJ/mol in 100 K, and these rates give no reliable activation energy."}, "known_errors": "These calculations missed their check against measurements, in every method. On 31 measured rates of molecules in water, ωB97M-V's barriers are 13 kJ/mol (17%) off on average, which is over a hundredfold in rate. It orders 49 of 53 clearly different pairs of molecules' rates rightly, but its differences are about as far off as the measured ones are large. Against 19 etch rates of Si, Ge and their compounds, each taken as one site's barrier, it's 27 kJ/mol (30%) off, and orders only 16 of 21 clear pairs rightly, so it doesn't predict selectivities. Its 22 activation energies are 30 kJ/mol (51%) too low on average. No molecule tested an oxidation, fluoride's attack on Si, or any bond of Si or Ge but Si–O, and nothing tested HfO₂, ZrO₂, a low-k film or any III–V compound but AlN. For metals, ωB97M-V's barriers are 15 kJ/mol (29%) too low on average for eight exchanges on dissolved Al and Ga. Against nine etch rates of metals' oxides they are 44 (54%) too low, and order only 8 of 14 clear pairs rightly. In our own tests, three new searches in place of the one, with an earlier and less thorough way of following them up, moved 102 barriers by 4 kJ/mol (6%) on average, 13 of them by over 10, and by at most 26. Converging and vibrating the structures again in a triple-zeta basis on every atom moved 21 smaller cases' barriers by 1.2 kJ/mol (1.4%) on average, and by at most 4. The forces leave out the grid's response. Adding it, on a finer grid, moved 34 structures' free energies by 0.3 kJ/mol on average (0.4% of a typical barrier), and by at most 3.", "separate_reactants": {"about": "The zero of every level is the cluster alone at 1 mol/L, and the etchant together with its waters at 1 mol/L, each in the continuum. Its metal has taken up no more water there, so the other levels include any that it then binds.", "cluster": {"centre": "In6", "centre's_charge": 1.67, "centre's_neighbours": [{"atoms": "In6–O5", "group": "O(Si), which leaves", "length_ang": 2.059, "bond_order": 0.5, "charge": -1.08, "hydrogen_bonds_accepted": 0}, {"atoms": "In6–O7", "group": "OH", "length_ang": 2.037, "bond_order": 0.63, "charge": -0.98, "hydrogen_bonds_accepted": 0, "angle_from_the_leaving_atom": 112}, {"atoms": "In6–O8", "group": "OH₂", "length_ang": 2.235, "bond_order": 0.29, "charge": -0.74, "hydrogen_bonds_accepted": 0, "angle_from_the_leaving_atom": 94}, {"atoms": "In6–O9", "group": "OH", "length_ang": 2.036, "bond_order": 0.63, "charge": -0.98, "hydrogen_bonds_accepted": 0, "angle_from_the_leaving_atom": 109}], "highest_filled_eV": -10.8, "lowest_empty_eV": 0.051}, "etchant_with_its_waters": {"molecules": "HF + 3 H₂O", "highest_filled_eV": -11.694}}, "mechanism": "binding first: the metal takes a new group, beside its waters or in place of one, and the bond breaks afterwards", "lowest_path_found": [{"point": "the reactants' complex", "molecules": "InSiH₁₂O₉⁺ + F⁻ + H₂O", "free_energy_at_25_C_kJ_per_mol": {"ωB97M-V": -54.7, "PBE0-D3(BJ)": -45.1, "r²SCAN-D4": -62.6, "LC-ωPBE-D3(BJ)": -49.5, "ωB97M-V in C-PCM": -62.6}, "energy_without_thermal_terms_by_ωB97M-V_kJ_per_mol": -124.2, "centre": "In6", "centre's_charge": 1.6, "centre's_neighbours": [{"atoms": "In6–O5", "group": "O(Si), which leaves", "length_ang": 2.078, "bond_order": 0.47, "charge": -1.08, "hydrogen_bonds_accepted": 0}, {"atoms": "In6–O7", "group": "OH₂", "length_ang": 2.299, "bond_order": 0.26, "charge": -0.73, "hydrogen_bonds_accepted": 0, "angle_from_the_leaving_atom": 87}, {"atoms": "In6–O8", "group": "OH", "length_ang": 2.063, "bond_order": 0.58, "charge": -1.0, "hydrogen_bonds_accepted": 0, "angle_from_the_leaving_atom": 175}, {"atoms": "In6–O9", "group": "OH₂", "length_ang": 2.25, "bond_order": 0.3, "charge": -0.76, "hydrogen_bonds_accepted": 0, "angle_from_the_leaving_atom": 92}, {"atoms": "In6–O11", "group": "OH₂", "length_ang": 2.312, "bond_order": 0.25, "charge": -0.72, "hydrogen_bonds_accepted": 0, "angle_from_the_leaving_atom": 85}, {"atoms": "In6–O13", "group": "OH₂", "length_ang": 2.248, "bond_order": 0.29, "charge": -0.74, "hydrogen_bonds_accepted": 0, "angle_from_the_leaving_atom": 88}]}, {"point": "saddle 1", "what": "Between the two ends of its descents, In6–F10 forms.", "unstable_mode_per_cm": "99i", "that_mode_mostly_changes": ["In6–F10"], "free_energy_at_25_C_kJ_per_mol": {"ωB97M-V": -27.9, "PBE0-D3(BJ)": -9.6, "r²SCAN-D4": -33.4, "LC-ωPBE-D3(BJ)": -14.9, "ωB97M-V in C-PCM": -37.6}, "energy_without_thermal_terms_by_ωB97M-V_kJ_per_mol": -103.7, "centre": "In6", "centre's_charge": 1.57, "centre's_neighbours": [{"atoms": "In6–O5", "group": "O(Si), which leaves", "length_ang": 2.066, "bond_order": 0.49, "charge": -1.07, "hydrogen_bonds_accepted": 0}, {"atoms": "In6–O7", "group": "OH₂", "length_ang": 2.341, "bond_order": 0.23, "charge": -0.72, "hydrogen_bonds_accepted": 0, "angle_from_the_leaving_atom": 86}, {"atoms": "In6–O8", "group": "OH", "length_ang": 2.055, "bond_order": 0.59, "charge": -0.99, "hydrogen_bonds_accepted": 0, "angle_from_the_leaving_atom": 172}, {"atoms": "In6–O9", "group": "OH₂", "length_ang": 2.359, "bond_order": 0.23, "charge": -0.75, "hydrogen_bonds_accepted": 0, "angle_from_the_leaving_atom": 89}, {"atoms": "In6–F10", "group": "F", "length_ang": 2.612, "bond_order": 0.14, "charge": -0.7, "hydrogen_bonds_accepted": 2, "angle_from_the_leaving_atom": 85}, {"atoms": "In6–O12", "group": "OH₂", "length_ang": 2.331, "bond_order": 0.24, "charge": -0.74, "hydrogen_bonds_accepted": 0, "angle_from_the_leaving_atom": 88}, {"atoms": "In6–O13", "group": "OH₂", "length_ang": 2.315, "bond_order": 0.26, "charge": -0.74, "hydrogen_bonds_accepted": 0, "angle_from_the_leaving_atom": 98}]}, {"point": "intermediate 1", "what": "an intermediate with the bond whole, and a new group other than water on the metal", "molecules": "InSiH₁₀O₈F + 2 H₂O", "free_energy_at_25_C_kJ_per_mol": {"ωB97M-V": -55.9, "PBE0-D3(BJ)": -44.3, "r²SCAN-D4": -62.7, "LC-ωPBE-D3(BJ)": -47.9, "ωB97M-V in C-PCM": -67.7}, "energy_without_thermal_terms_by_ωB97M-V_kJ_per_mol": -130.8, "centre": "In6", "centre's_charge": 1.61, "centre's_neighbours": [{"atoms": "In6–O5", "group": "O(Si), which leaves", "length_ang": 2.13, "bond_order": 0.41, "charge": -1.06, "hydrogen_bonds_accepted": 1}, {"atoms": "In6–O7", "group": "OH₂", "length_ang": 2.28, "bond_order": 0.28, "charge": -0.73, "hydrogen_bonds_accepted": 0, "angle_from_the_leaving_atom": 87}, {"atoms": "In6–O8", "group": "OH₂", "length_ang": 2.298, "bond_order": 0.25, "charge": -0.71, "hydrogen_bonds_accepted": 0, "angle_from_the_leaving_atom": 87}, {"atoms": "In6–O9", "group": "OH₂", "length_ang": 2.272, "bond_order": 0.28, "charge": -0.73, "hydrogen_bonds_accepted": 0, "angle_from_the_leaving_atom": 91}, {"atoms": "In6–F10", "group": "F", "length_ang": 2.067, "bond_order": 0.44, "charge": -0.72, "hydrogen_bonds_accepted": 0, "angle_from_the_leaving_atom": 170}, {"atoms": "In6–O12", "group": "OH", "length_ang": 2.112, "bond_order": 0.48, "charge": -0.95, "hydrogen_bonds_accepted": 1, "angle_from_the_leaving_atom": 94}], "imaginary_modes_counted_as_real_per_cm": ["22i"]}, {"point": "saddle 2", "what": "Between the two ends of its descents, H17 moves from O7 to O11 and H25 moves from O11 to O5.", "unstable_mode_per_cm": "574i", "that_mode_mostly_changes": ["O11–H17", "O7–H17"], "free_energy_at_25_C_kJ_per_mol": {"ωB97M-V": -25.0, "PBE0-D3(BJ)": -23.9, "r²SCAN-D4": -46.0, "LC-ωPBE-D3(BJ)": -23.6, "ωB97M-V in C-PCM": -39.6}, "energy_without_thermal_terms_by_ωB97M-V_kJ_per_mol": -87.9, "centre": "In6", "centre's_charge": 1.62, "centre's_neighbours": [{"atoms": "In6–O5", "group": "OH(Si), which leaves", "length_ang": 2.287, "bond_order": 0.27, "charge": -0.92, "hydrogen_bonds_accepted": 0}, {"atoms": "In6–O7", "group": "OH₂", "length_ang": 2.174, "bond_order": 0.37, "charge": -0.81, "hydrogen_bonds_accepted": 0, "angle_from_the_leaving_atom": 83}, {"atoms": "In6–O8", "group": "OH₂", "length_ang": 2.29, "bond_order": 0.26, "charge": -0.71, "hydrogen_bonds_accepted": 0, "angle_from_the_leaving_atom": 84}, {"atoms": "In6–O9", "group": "OH₂", "length_ang": 2.259, "bond_order": 0.29, "charge": -0.73, "hydrogen_bonds_accepted": 0, "angle_from_the_leaving_atom": 89}, {"atoms": "In6–F10", "group": "F", "length_ang": 2.068, "bond_order": 0.44, "charge": -0.72, "hydrogen_bonds_accepted": 0, "angle_from_the_leaving_atom": 172}, {"atoms": "In6–O12", "group": "OH", "length_ang": 2.098, "bond_order": 0.49, "charge": -0.93, "hydrogen_bonds_accepted": 1, "angle_from_the_leaving_atom": 90}], "other_changing_bonds": [{"atoms": "O5–H25", "length_ang": 1.07, "bond_order": 0.57}, {"atoms": "O7–H17", "length_ang": 1.142, "bond_order": 0.49}, {"atoms": "O11–H17", "length_ang": 1.29, "bond_order": 0.36}, {"atoms": "O11–H25", "length_ang": 1.424, "bond_order": 0.26}], "other_imaginary_modes_counted_as_real_per_cm": ["49i"]}, {"point": "intermediate 2", "what": "an intermediate with the bond whole, and a new group other than water on the metal", "molecules": "InSiH₁₀O₈F + 2 H₂O", "free_energy_at_25_C_kJ_per_mol": {"ωB97M-V": -36.5, "PBE0-D3(BJ)": -29.1, "r²SCAN-D4": -47.1, "LC-ωPBE-D3(BJ)": -30.5, "ωB97M-V in C-PCM": -51.4}, "energy_without_thermal_terms_by_ωB97M-V_kJ_per_mol": -108.7, "centre": "In6", "centre's_charge": 1.6, "centre's_neighbours": [{"atoms": "In6–O5", "group": "OH(Si), which leaves", "length_ang": 2.379, "bond_order": 0.22, "charge": -0.89, "hydrogen_bonds_accepted": 0}, {"atoms": "In6–O7", "group": "OH", "length_ang": 2.092, "bond_order": 0.51, "charge": -0.94, "hydrogen_bonds_accepted": 1, "angle_from_the_leaving_atom": 85}, {"atoms": "In6–O8", "group": "OH", "length_ang": 2.098, "bond_order": 0.49, "charge": -0.92, "hydrogen_bonds_accepted": 1, "angle_from_the_leaving_atom": 85}, {"atoms": "In6–O9", "group": "OH₂", "length_ang": 2.28, "bond_order": 0.27, "charge": -0.74, "hydrogen_bonds_accepted": 0, "angle_from_the_leaving_atom": 87}, {"atoms": "In6–F10", "group": "F", "length_ang": 2.082, "bond_order": 0.43, "charge": -0.73, "hydrogen_bonds_accepted": 0, "angle_from_the_leaving_atom": 179}, {"atoms": "In6–O13", "group": "OH₂", "length_ang": 2.306, "bond_order": 0.24, "charge": -0.72, "hydrogen_bonds_accepted": 0, "angle_from_the_leaving_atom": 85}]}, {"point": "saddle 3", "what": "Between the two ends of its descents, In6–O5 breaks.", "unstable_mode_per_cm": "61i", "that_mode_mostly_changes": ["O5–In6"], "free_energy_at_25_C_kJ_per_mol": {"ωB97M-V": -18.8, "PBE0-D3(BJ)": -16.3, "r²SCAN-D4": -30.5, "LC-ωPBE-D3(BJ)": -13.8, "ωB97M-V in C-PCM": -31.6}, "energy_without_thermal_terms_by_ωB97M-V_kJ_per_mol": -96.3, "centre": "In6", "centre's_charge": 1.63, "centre's_neighbours": [{"atoms": "In6–O5", "group": "OH(Si), which leaves", "length_ang": 2.983, "bond_order": 0.07, "charge": -0.9, "hydrogen_bonds_accepted": 1}, {"atoms": "In6–O7", "group": "OH", "length_ang": 2.076, "bond_order": 0.53, "charge": -0.93, "hydrogen_bonds_accepted": 1, "angle_from_the_leaving_atom": 82}, {"atoms": "In6–O8", "group": "OH", "length_ang": 2.077, "bond_order": 0.52, "charge": -0.92, "hydrogen_bonds_accepted": 1, "angle_from_the_leaving_atom": 79}, {"atoms": "In6–O9", "group": "OH₂", "length_ang": 2.258, "bond_order": 0.29, "charge": -0.74, "hydrogen_bonds_accepted": 0, "angle_from_the_leaving_atom": 88}, {"atoms": "In6–F10", "group": "F", "length_ang": 2.058, "bond_order": 0.46, "charge": -0.72, "hydrogen_bonds_accepted": 0, "angle_from_the_leaving_atom": 166}, {"atoms": "In6–O13", "group": "OH₂", "length_ang": 2.298, "bond_order": 0.25, "charge": -0.73, "hydrogen_bonds_accepted": 0, "angle_from_the_leaving_atom": 60}]}, {"point": "the products' complex", "molecules": "InH₈O₅F + SiH₄O₄ + H₂O", "free_energy_at_25_C_kJ_per_mol": {"ωB97M-V": -47.4, "PBE0-D3(BJ)": -38.4, "r²SCAN-D4": -57.8, "LC-ωPBE-D3(BJ)": -40.0, "ωB97M-V in C-PCM": -58.3}, "energy_without_thermal_terms_by_ωB97M-V_kJ_per_mol": -114.7, "centre": "In6", "centre's_charge": 1.6, "centre's_neighbours": [{"atoms": "In6–O5", "group": "OH(Si), which leaves", "length_ang": 4.128, "bond_order": 0, "charge": -0.89, "hydrogen_bonds_accepted": 1}, {"atoms": "In6–O7", "group": "OH", "length_ang": 2.092, "bond_order": 0.51, "charge": -0.95, "hydrogen_bonds_accepted": 1}, {"atoms": "In6–O8", "group": "OH₂", "length_ang": 2.294, "bond_order": 0.27, "charge": -0.74, "hydrogen_bonds_accepted": 0}, {"atoms": "In6–O9", "group": "OH₂", "length_ang": 2.281, "bond_order": 0.27, "charge": -0.73, "hydrogen_bonds_accepted": 0}, {"atoms": "In6–F10", "group": "F", "length_ang": 2.12, "bond_order": 0.37, "charge": -0.68, "hydrogen_bonds_accepted": 1}, {"atoms": "In6–O12", "group": "OH", "length_ang": 2.089, "bond_order": 0.5, "charge": -0.92, "hydrogen_bonds_accepted": 1}, {"atoms": "In6–O13", "group": "OH₂", "length_ang": 2.33, "bond_order": 0.23, "charge": -0.72, "hydrogen_bonds_accepted": 0}]}], "barrier": {"at_25_C_kJ_per_mol": {"ωB97M-V": 37.1, "PBE0-D3(BJ)": 35.6, "r²SCAN-D4": 32.3, "LC-ωPBE-D3(BJ)": 35.7, "ωB97M-V in C-PCM": 36.0}, "range_over_the_methods_kJ_per_mol": 4.8, "that_range_as_percent_of_ωB97M-V's_barrier": 13, "by_ωB97M-V_it_runs": "from intermediate 1 to saddle 3", "its_parts_by_ωB97M-V_kJ_per_mol": {"energy_in_a_vacuum": -1.0, "the_continuum": 35.6, "zero_point_energy": -1.9, "thermal_enthalpy": -4.1, "minus_T_times_entropy": 8.6}, "the_same_rise_by_the_structures'_B3LYP-D4_kJ_per_mol": 29.3}, "rates": [{"celsius": 25, "barrier_by_ωB97M-V_kJ_per_mol": 37.1, "log10_of_the_rate_per_second_with_1_mol_per_L_of_etchant": {"ωB97M-V": 6.3, "PBE0-D3(BJ)": 6.6, "r²SCAN-D4": 7.1, "LC-ωPBE-D3(BJ)": 6.5, "ωB97M-V in C-PCM": 6.5}}, {"celsius": 80, "barrier_by_ωB97M-V_kJ_per_mol": 38.7, "log10_of_the_rate_per_second_with_1_mol_per_L_of_etchant": {"ωB97M-V": 7.1, "PBE0-D3(BJ)": 7.5, "r²SCAN-D4": 7.8, "LC-ωPBE-D3(BJ)": 7.3, "ωB97M-V in C-PCM": 7.3}}], "net_reaction": {"about": "That bond's reaction with the neutral reagent, between separate molecules in the continuum with no explicit water, each at 1 mol/L but for water, which is pure. Against eight measured equilibria, ωB97M-V's net reactions are 28 kJ/mol (109%) too favourable for the four in which HF replaces a borate's OH, and 6 (47%) off on average for the rest. Against the NBS tables (Wagman et al., J. Phys. Chem. Ref. Data 11, Suppl. 2, 1982), ωB97M-V in SMD hydrates a lone HF 14 kJ/mol (43%) too weakly, and a water 4 kJ/mol (16%) too strongly, which by itself makes the side with HF too high.", "smiles": "F + O[Si](O)(O)[O][In]([OH])([OH])<-[OH2] >> O[Si](O)(O)O + [OH][In]([OH])(<-[OH2])[F]", "free_energy_at_25_C_kJ_per_mol": {"ωB97M-V": -30.1, "PBE0-D3(BJ)": -27.6, "r²SCAN-D4": -31.3, "LC-ωPBE-D3(BJ)": -30.6, "CCSD(T)": -26.1, "ωB97M-V in C-PCM": -22.4}, "energy_without_thermal_terms_by_ωB97M-V_kJ_per_mol": -13.4}, "other_saddles_or_held_points": {"about": "These are the structures' own B3LYP-D4 energies, with no thermal terms, above the reactants' complex. None is on the paths above.", "list": [{"between": ["the products' complex", "intermediate 1"], "is_a_saddle": true, "energy_kJ_per_mol": 32.7, "changing_bonds_ang": ["O–In 3.02", "O–H 1.43", "O–H 1.06"]}]}, "starts_in_the_search": 11397, "series": ["M(OH)₂(H₂O)–OSi(OH)₃, in which what changes is the element M", "In(OH)₂(H₂O)–OSi(OH)₃ with each etchant"], "structures_ang": {"the separate cluster": ["O 2.637 -1.007 -1.370", "Si 1.755 -0.518 -0.073", "O 2.946 -0.268 1.030", "O 0.737 -1.738 0.425", "O 0.824 0.752 -0.333", "In -1.187 1.189 -0.263", "O -1.655 2.338 1.352", "O -1.777 -0.872 0.371", "O -1.898 1.380 -2.162", "H 2.163 -1.210 -2.189", "H 2.693 0.093 1.893", "H 1.091 -2.623 0.600", "H -2.436 2.879 1.154", "H -0.930 -1.384 0.488", "H -2.726 1.885 -2.152", "H -2.238 -0.895 1.228"], "the reactants' complex": ["O -2.262 -0.584 -1.697", "Si -1.403 0.842 -1.552", "O -0.347 1.013 -2.785", "O -2.438 2.109 -1.771", "O -0.739 0.798 -0.101", "In 0.063 -0.661 1.142", "O -1.652 -2.035 0.469", "O 0.784 -2.009 2.528", "O 1.316 -1.513 -0.522", "F 2.016 0.187 -2.216", "O -1.401 0.178 2.723", "O 2.740 1.896 -0.409", "O 1.641 0.831 1.725", "H -2.650 -0.826 -2.551", "H 0.587 0.692 -2.614", "H -3.229 2.134 -1.213", "H -1.986 -1.678 -0.396", "H 2.327 2.747 -0.617", "H 1.646 -0.842 -1.217", "H 2.094 -1.995 -0.202", "H 0.072 -2.608 2.797", "H -1.690 1.086 2.534", "H 2.082 1.258 0.922", "H -1.039 0.200 3.625", "H -1.361 -2.944 0.293", "H 2.354 0.444 2.257", "H 2.476 1.282 -1.153"], "saddle 1": ["O -0.933 -0.723 -2.549", "Si -0.191 0.658 -2.070", "O -1.296 1.868 -1.793", "O 0.700 1.226 -3.339", "O 0.653 0.472 -0.726", "In 0.551 -0.724 0.956", "O 2.766 -0.073 1.340", "O 0.705 -2.013 2.548", "O 1.628 -2.433 -0.263", "F -0.887 -2.313 -0.537", "O -1.975 2.045 0.846", "O 0.253 1.220 2.209", "O -1.743 -0.636 1.252", "H -0.986 -1.414 -1.824", "H -1.936 2.082 -2.488", "H 1.322 0.610 -3.753", "H 3.214 0.209 0.525", "H 1.026 1.805 2.163", "H 2.129 -2.086 -1.018", "H 0.746 -2.706 -0.626", "H -0.025 -1.838 3.160", "H -2.678 2.678 1.057", "H -0.495 1.720 1.799", "H -1.806 2.119 -0.124", "H 3.315 -0.789 1.699", "H -2.076 0.271 1.044", "H -1.981 -1.233 0.513"], "intermediate 1": ["O 2.298 0.456 -1.712", "Si 0.854 1.247 -1.593", "O -0.126 0.913 -2.862", "O 1.211 2.853 -1.761", "O 0.135 0.887 -0.191", "In -1.564 -0.350 0.158", "O -0.937 -0.367 2.351", "O -2.692 1.560 0.757", "O -0.322 -2.227 -0.149", "F -3.148 -1.475 0.862", "O 1.610 0.311 1.916", "O -2.233 -0.240 -1.842", "O 2.278 -1.635 0.131", "H 2.385 -0.352 -1.159", "H -0.976 0.436 -2.592", "H 1.955 3.196 -1.246", "H 0.034 -0.172 2.427", "H -2.230 2.359 0.451", "H 0.660 -2.082 -0.032", "H -0.560 -2.951 0.452", "H -3.586 1.621 0.381", "H -1.081 -1.229 2.774", "H -2.439 -1.125 -2.177", "H 2.098 1.036 2.333", "H 1.152 0.691 1.109", "H 2.272 -1.047 0.923", "H 2.953 -2.312 0.289"], "saddle 2": ["O 2.419 0.360 -1.589", "Si 1.003 1.172 -1.562", "O -0.025 0.787 -2.756", "O 1.458 2.742 -1.699", "O 0.230 0.855 -0.132", "In -1.530 -0.546 0.275", "O -0.806 -0.453 2.322", "O -2.644 1.402 0.731", "O -0.142 -2.294 -0.068", "F -3.138 -1.690 0.894", "O 1.431 0.388 1.978", "O -1.987 -0.541 -1.772", "O 2.366 -1.505 0.415", "H 2.512 -0.391 -0.955", "H -0.848 0.256 -2.464", "H 0.774 3.394 -1.914", "H 0.270 -0.071 2.301", "H -2.561 2.063 0.023", "H -0.188 -2.627 -0.979", "H 0.821 -2.075 0.099", "H -3.600 1.282 0.864", "H -0.808 -1.330 2.737", "H -2.844 -0.114 -1.922", "H 1.745 1.098 2.555", "H 0.825 0.795 0.755", "H 2.206 -0.846 1.150", "H 3.062 -2.109 0.712"], "intermediate 2": ["O 2.582 -0.927 0.908", "Si 1.899 -1.001 -0.556", "O 2.378 0.142 -1.614", "O 2.286 -2.410 -1.299", "O 0.260 -0.851 -0.301", "In -0.903 0.218 1.477", "O -2.528 0.255 0.160", "O 0.829 -0.178 2.593", "O -0.073 2.184 0.675", "F -1.900 1.168 3.039", "O 0.379 1.958 -1.964", "O -1.441 -0.028 -2.157", "O -1.573 -1.910 2.062", "H 1.957 -0.600 1.655", "H 1.756 0.891 -1.786", "H 2.281 -3.219 -0.767", "H -3.052 1.053 0.324", "H 1.073 0.604 3.110", "H 0.771 2.422 1.092", "H 0.104 2.169 -0.307", "H -1.975 -2.411 1.332", "H 0.363 2.722 -2.559", "H -0.345 1.350 -2.252", "H -2.027 0.119 -1.341", "H -1.947 -0.543 -2.801", "H -0.843 -2.464 2.387", "H -0.312 -0.712 -1.109"], "saddle 3": ["O 2.539 -0.814 0.927", "Si 1.946 -1.095 -0.557", "O 2.301 0.038 -1.677", "O 2.653 -2.446 -1.167", "O 0.312 -1.230 -0.386", "In -1.039 0.437 1.686", "O -2.529 0.510 0.243", "O 0.799 0.113 2.599", "O -0.070 2.257 0.766", "F -2.103 1.137 3.302", "O 0.326 1.907 -1.851", "O -1.443 -0.100 -2.030", "O -1.324 -1.844 1.683", "H 1.886 -0.443 1.613", "H 1.676 0.797 -1.776", "H 2.790 -3.195 -0.568", "H -2.893 1.408 0.210", "H 0.694 -0.538 3.309", "H 0.800 2.445 1.154", "H 0.078 2.184 -0.221", "H -2.223 -2.122 1.441", "H 0.297 2.656 -2.466", "H -0.391 1.280 -2.123", "H -1.984 0.135 -1.206", "H -2.047 -0.487 -2.680", "H -0.760 -2.040 0.900", "H -0.290 -0.948 -1.125"], "the products' complex": ["O 2.654 1.223 -1.600", "Si 1.796 2.591 -1.388", "O 0.293 2.551 -1.984", "O 2.694 3.744 -2.124", "O 1.613 2.906 0.237", "In -0.524 -0.624 0.323", "O -0.128 -1.816 1.995", "O -1.240 -2.451 -0.867", "O -0.131 1.268 1.536", "F 1.444 -0.747 -0.455", "O -0.890 -4.193 1.117", "O -1.243 0.659 -1.160", "O -2.672 -0.602 1.226", "H 2.246 0.413 -1.181", "H -0.330 1.802 -1.670", "H 2.368 4.657 -2.128", "H -1.704 -4.465 1.568", "H -0.684 -2.648 -1.638", "H 0.240 1.062 2.409", "H 0.509 1.896 1.108", "H -1.166 -3.241 -0.257", "H 0.822 -1.804 2.186", "H -1.542 0.140 -1.922", "H -0.586 -3.357 1.586", "H 2.418 2.965 0.776", "H -3.379 -0.535 0.562", "H -2.878 -1.396 1.746"]}, "run_times": ["search by a learned potential (OrbMol-v2) plus a model of solvation (27 atoms): 627 s on 32 vCPUs (AMD EPYC).", "convergence of saddles, with the descents to their ends, by B3LYP-D4 in C-PCM water, in PySCF, 5 runs (27 atoms): 524 to 1,102 s each on 16 vCPUs (AMD EPYC, Intel Xeon).", "relaxation of the lowest candidates by B3LYP-D4 in C-PCM water, in PySCF, 7 runs (27 atoms): 60 to 568 s each on 16 vCPUs (AMD EPYC, Intel Xeon).", "search by a learned potential (OrbMol-v2) plus a model of solvation, 5 runs (11 to 27 atoms): 125 to 2,505 s each on 16 vCPUs (AMD EPYC).", "vibrations by B3LYP-D4 in C-PCM water, in PySCF, 9 runs (27 atoms): 584 to 991 s each on 32 vCPUs (AMD EPYC).", "def2-TZVPD single points in PySCF, in four functionals in SMD water, and in ωB97M-V also in C-PCM and a vacuum, 11 runs (27 atoms): 583 to 1,001 s each on 8 vCPUs (AMD EPYC, Intel Xeon).", "relaxation of the lowest candidates by B3LYP-D4 in C-PCM water, in PySCF (16 atoms): 322 s on 8 vCPUs (AMD EPYC).", "vibrations by B3LYP-D4 in C-PCM water, in PySCF (16 atoms): 170 s on 16 vCPUs (AMD EPYC).", "relaxation of the lowest candidates by B3LYP-D4 in C-PCM water, in PySCF, 9 runs (2 to 11 atoms): 12 to 117 s each on 4 vCPUs (AMD EPYC, Intel Xeon).", "vibrations by B3LYP-D4 in C-PCM water, in PySCF, 5 runs (2 to 11 atoms): 7 to 145 s each on 4 vCPUs (AMD EPYC, Intel Xeon).", "def2-TZVPD single points in PySCF, in four functionals in SMD water, and in ωB97M-V also in C-PCM and a vacuum, 6 runs (2 to 16 atoms): 11 to 382 s each on 4 vCPUs (AMD EPYC, Intel Xeon).", "search by a learned potential (OrbMol-v2) plus a model of solvation, 3 runs (2 to 9 atoms): 11 to 208 s each on 4 vCPUs (AMD EPYC)."]}